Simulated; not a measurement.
{"formula": "Zr5In3Ga", "space_group": "P6_3/mcm", "property": "Bader charges", "method": {"name": "r²SCAN, with Bader's analysis of the density", "program": "our DFT code", "known_error": "In our tests on over 100 crystals, our DFT code's and VASP's mean charges of an element differed by 0.01 e in the median, and by about 0.3 e at most, in perchlorates, where our DFT code's match a calculation with all the electrons."}, "notes": ["Sites are numbered by element in the order of the structure's list, and are given only where an element's atoms differ by 0.05 e or more.", "A Bader charge is not an oxidation state: in a salt it's usually smaller, and in an alloy it also counts how the atoms share the space.", "Our own script averages the atoms' charges, and gives any maximum of the density on a bond between two like atoms of a non-metal or metalloid to those atoms.", "Electrons between the atoms, as in an electride, count as an atom's unless the density has a maximum there."], "caution": "The crystal's structure or ground state is in some doubt; see the notes after the results.", "structure": {"cell": {"a": 8.745, "c": 5.91}, "sites": [["Zr", "4d", "1/3", "2/3", 0], ["Zr", "6g", 0.2623, 0, 0.25], ["In", "6g", 0.6143, 0, 0.25], ["Ga", "2b", 0, 0, 0]], "relaxed_in": "r²SCAN", "starting_structure": "a calculated one from the Open Quantum Materials Database"}, "values": {"mean_charges_e": {"Zr": 1.1, "In": -1.4, "Ga": -1.29}, "charges_of_unlike_sites_e": {"Zr1": 0.88, "Zr2": 1.24}, "mean_basin_volumes_Å3": {"Zr": 17.8, "In": 28.4, "Ga": 21.4}}, "ground_state": {"method": "r²SCAN", "program": "our DFT code", "energy_above_hull_meV_per_atom": 0, "magnetic_order": "antiferromagnetic"}, "notes_on_the_results": {"notes": ["The remaining notes are on the crystal's structure and ground state.", "Only some starts reach its moments, and DFT often gives such a metal moments that the real one lacks, so this one's may not be real.", "In its magnetic order, a distortion shifts atoms by up to 0.01 Å, which is averaged out in the structure that is given."]}, "run_times": {"this_property": ["Our DFT code, r²SCAN single point with Bader charges (36 atoms, 180 k-points, spin-polarised): 2.8 min on 16 vCPUs (AMD EPYC)."]}}